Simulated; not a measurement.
{"formula": "NaTi2V3O12", "space_group": "R-3c", "property": "relaxed structure and formation energy", "method": {"name": "r²SCAN", "program": "dft", "known_error": "On oxides and halides in our tests, it missed measured formation enthalpies by 0.07 eV per atom and volumes by 1% on average. Its competing phases and elements may have used any of our builds. Put on one zero, their energies agreed within 0.13 meV per atom in nine of ten, but about one magnetic run in fifty ended in another state."}, "notes": ["A learned potential took the relaxation's first steps, and DFT finished it. No distortion of lower symmetry was looked for, except any that an order of spins or orbitals brings, so the crystal may be unstable against one.", "The hull is built from a list of measured and predicted phases of these elements, in the same method. Most of those were relaxed by a learned potential and then loosely by DFT, which in a few left the potential's cell as it was.", "In our tests the cohesive energies of 22 transition metals missed by 0.4 eV per atom on average, and a compound carries its elements' errors in proportion.", "A label such as O1 counts that element's sites, in the structure's order.", "Through its 6 O, Na shares faces with 2 Ti, and corners with 6 V. Through its 6 O, Ti shares a face with 1 Na, and corners with 6 V. Through its 4 O, V shares corners with 2 Na and 4 Ti.", "The formation energy is relative to bcc Na, ω-Ti (lower in r²SCAN than its usual form), bcc V and O₂ molecules.", "Our list of phases has no other structure of this formula, so none was compared.", "In a chromate or an alkali metal's vanadate, the gap in r²SCAN can be too wide, as four were by 15 to 23% in our tests."], "structure": {"cell": {"a": 9.028, "c": 22.317}, "sites": [["Na", "6b", 0, 0, 0], ["Ti", "12c", 0, 0, 0.1399], ["V", "18e", 0.2855, 0, 0.25], ["O", "36f", 0.0129, 0.1836, 0.1879], ["O", "36f", 0.0254, 0.1816, 0.9147]], "relaxed_in": "r²SCAN", "before_relaxation": {"source": "a guess, made by putting other elements into another crystal's structure, and relaxing or resizing it with learned potentials", "space_group": "R-3c", "cell": {"a": 9.059, "c": 22.474}, "sites": [["Na", "6b", 0, 0, 0], ["Ti", "12c", 0, 0, 0.1403], ["V", "18e", 0.2857, 0, 0.25], ["O", "36f", 0.0176, 0.1853, 0.1881], ["O", "36f", 0.0264, 0.1816, 0.9137]]}}, "values": {"formation_energy_eV_per_atom": -2.791, "energy_above_hull_meV_per_atom": 0, "cohesive_energy_eV_per_atom": 6.04, "band_gap_eV": 2.52, "gap_is_direct": false, "least_direct_gap_eV": 2.7, "density_g_per_cm3": 2.93, "volume_Å3_per_atom": 14.59, "magnetic_order": "none", "dimensions_of_bonding": 3, "is_polar": false, "nearest_neighbours_Å": {"V–O": 1.7, "Ti–O": 1.93, "Na–O": 2.45}, "neighbours": {"Na": "6 O at 2.45 Å", "Ti": "6 O (3 at 1.93 and 3 at 1.96 Å) [TiO₆ octahedron, angles 85 to 93°]", "V": "4 O (2 at 1.70 and 2 at 1.71 Å) [VO₄ tetrahedron]", "O1": "1 V at 1.70 Å and 1 Ti at 1.93 Å (V–O–Ti 158°)", "O2": "1 V at 1.71 Å, 1 Ti at 1.96 Å (V–O–Ti 143°) and 1 Na at 2.45 Å"}, "shortest_distances_of_other_pairs_Å": {"Na–Ti": 3.12, "Ti–V": 3.48, "Na–V": 3.74}, "lowest_mixture_of_other_formulas": [{"formula": "NaV3O8", "space_group": "P2_1/m", "share_of_atoms": 0.667, "formation_energy_eV_per_atom": -2.503, "structure_is_from": "the Materials Project"}, {"formula": "TiO2", "space_group": "I4_1/amd", "share_of_atoms": 0.333, "formation_energy_eV_per_atom": -3.326, "structure_is_from": "the Materials Project"}], "energy_above_that_mixture_meV_per_atom": -13}, "notes_on_the_results": {"notes": ["The TiO₂ in the mixture lies 14 meV per atom below its usual form, which is in space group P4_2/mnm (COD 9001681).", "The relaxed crystal is itself among the listed phases, one built by analogy with a form of NaTi₂As₃O₁₂.", "No moments survive from a start with parallel spins.", "The band gap is indirect, from Γ to the zone-boundary point k = (0.5, 0, 0.5). The least direct gap lies at a point near k = (0.15, 0.15, 0). Here k is in the reciprocal axes of the conventional cell."]}, "run_times": {"relaxation_and_ground_state": ["The learned potential PET-OMat, first guess at the structure, which DFT may not use (36 atoms): 10 s on 4 vCPUs (Intel Xeon).", "r²SCAN single point (36 atoms, 16 k-points, spin-polarised): 46 s on 4 vCPUs (Intel Xeon).", "r²SCAN single point (36 atoms, 4×4×4 k-mesh): 19 s on 16 vCPUs (Intel Xeon).", "r²SCAN relaxation (36 atoms, 16 k-points, 5 steps): 5 s on 16 vCPUs (AMD EPYC).", "r²SCAN single point with band energies, 3 runs (36 atoms, 16 k-points): from 9 s (bands at 15 k-points) to 17 s (bands at 36 k-points) on 16 vCPUs (Intel Xeon), summing to 37 s.", "Together these used 20 vCPU-minutes."]}}